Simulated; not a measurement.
{"formula": "Hf0.5Cr0.5N", "space_group": "Fm-3m", "property": "random alloy", "of": {"alloy": "Hf1-xCrxN", "x": 0.5}, "method": {"name": "r²SCAN on a special quasirandom cell of 64 atoms, at 0 K and without the entropy of mixing", "program": "The DFT code, and icet 4.0 for the arrangement", "known_error": "We have no test on such alloys, and in our tests on eight alloys of two metals, the mixing energy missed the measured or fitted one by 17 meV per atom on average, and by 48 in Cu–Au."}, "notes": ["The cell's spins were started in the antiferromagnetic order that was found for CrN. No other start was tried, so a lower state may exist, and a real alloy's spins may be disordered. The mixing energy is taken from each end member's own lowest state, which for HfN has no moments.", "In our tests on metals, r²SCAN made strong magnets' moments 14% too large on average, and gave moments to many that have no magnetic order, which can also shift a mixing energy.", "Without a U, r²SCAN's gap in a compound with moments on an open d shell can be several times too narrow, or missing.", "The distances are means over each shared site's 6 nearest atoms."], "values": {"mixing_energy_meV_per_atom": 69.6, "interaction_parameter_eV_per_shared_site": 0.557, "formation_energy_eV_per_atom": -1.301, "net_spin_moment_μB_per_atom": 0.0, "mean_sizes_of_spin_moments_in_atomic_spheres_μB": {"Cr": 2.39}, "density_g_per_cm3": 10.24, "volume_Å3_per_atom": 10.48, "volume_above_vegards_law_percent": 3.0, "mean_nearest_neighbour_distances_Å": {"Hf–N": 2.21, "Cr–N": 2.16}}, "structure": {"cell": {"a": 4.377}, "sites": [[{"Hf": 0.5, "Cr": 0.5}, "4a", 0, 0, 0], ["N", "4b", 0.5, 0.5, 0.5]], "relaxed_in": "r²SCAN", "starting_structure": "one between the relaxed HfN and CrN, both begun in the structure of HfN, which is a measured one from the Crystallography Open Database"}, "ground_state": {"method": "r²SCAN", "program": "dft", "energy_above_hull_meV_per_atom": 90}, "notes_on_the_results": {"notes": ["The cell has no gap in r²SCAN, so HSE06 wasn't run.", "Among measured and predicted phases the hull is of Hf7N8 (P-1), CrN (Fm-3m) and Cr, and lies 20 meV per atom below the end members in this structure, from which the mixing energy is taken.", "The mixing energy takes the end members on the cell's own k-points, and would be 69.2 meV per atom with them on their usual meshes. In our tests on small cells of metals, the k-points left errors of up to 4 meV per atom in the mixing energy.", "The structure is the supercell's average, in HfN's symmetry, and the atoms lie up to 0.13 Å from its sites. A learned potential took the relaxation's first steps, and DFT finished it.", "The formation energy is relative to antiferromagnetic bcc Cr, hcp Hf and N₂ molecules."]}, "run_times": {"this_property": ["r²SCAN single point, 4 runs (2 atoms): from 2 s (13×13×13 k-mesh, light settings) to 3 s (13×13×13 k-mesh, spin-polarised, light settings) on 4 vCPUs, summing to 10 s.", "r²SCAN relaxation, 2 runs (2 atoms): 6 s (21×21×21 k-mesh, 2 steps) and 7 s (16×16×16 k-mesh, 5 steps) on 4 vCPUs (Intel Xeon).", "r²SCAN single point with band energies (2 atoms, 12×12×12 k-mesh, bands at 298 k-points): 8 s on 4 vCPUs (Intel Xeon Platinum 8259CL).", "r²SCAN single point with density of states (2 atoms, 18×18×18 k-mesh): 8 s on 4 vCPUs (Intel Xeon Platinum 8175M).", "r²SCAN+SOC single point with density of states (2 atoms, 18×18×18 k-mesh): 8 s on 4 vCPUs (AMD EPYC 9R45).", "The learned potential PET-OMat, first guess at the structure, which DFT may not use (2 atoms): 5 s on 4 vCPUs (AMD EPYC).", "r²SCAN single point, 17 runs: from 3 s (2 atoms, 8×8×8 k-mesh, spin-polarised) to 20 s (8 atoms, 864 k-points, spin-polarised) on 4 vCPUs (Intel Xeon), summing to 2.1 min.", "r²SCAN single point, 4 runs (spin-polarised): from 7 s (8 atoms, 1,024 k-points, light settings) to 13 min (64 atoms, 128 k-points) on 16 vCPUs (Intel Xeon), summing to 14 min.", "r²SCAN relaxation, 7 runs (spin-polarised): from 6 s (2 atoms, 17×17×17 k-mesh, 6 steps) to 10 s (2 atoms, 13×13×13 k-mesh, 6 steps) on 4 vCPUs (Intel Xeon), summing to 54 s.", "r²SCAN relaxation, 4 runs (spin-polarised): from 7 s (8 atoms, 240 k-points, 8 steps) to 15 min (64 atoms, 54 k-points, 7 steps) on 16 vCPUs (Intel Xeon), summing to 16 min.", "r²SCAN single point with band energies (8 atoms, 864 k-points, bands at 301 k-points, spin-polarised): 8 s on 16 vCPUs (Intel Xeon).", "r²SCAN single point with band energies, 2 runs (8 atoms, 864 k-points, spin-polarised): 16 s (bands at 10 k-points) and 17 s (bands at 24 k-points) on 4 vCPUs (Intel Xeon).", "The learned potential PET-OMat, relaxations of the shaken end members, with the choice of their supercell (64 atoms): 13 s on 4 vCPUs (AMD EPYC).", "icet and the learned potential PET-OMat, search for a special quasirandom structure, and its relaxation to start DFT from (64 atoms): 17 s on 4 vCPUs (AMD EPYC).", "Together these used 8.2 vCPU-hours.", "Of these, the runs added for a random alloy's supercell (methods run: r²SCAN, a learned potential) used 8.2 vCPU-hours.", "A calculation may also rest on runs that weren't added for it.", "Its runs, timed or not, include those on its pure end members."]}}